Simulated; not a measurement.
{"formula": "Li3Cr3GeO8", "space_group": "R-3m", "property": "magnetic ordering temperature, exchange couplings and magnons", "method": {"name": "r²SCAN linear response, with a classical Monte Carlo", "program": "The DFT code and UppASD 6.0.2"}, "notes": ["These values belong to the calculated collinear order, which may well not be the real one, and another order would have others.", "The spins are turned slightly, with all the electrons free to relax, and the energy is mapped on E = −Σ J e·e over pairs of unit vectors, so a positive J favours parallel spins.", "The response leaves out the U with which the crystal was relaxed.", "The model leaves out anisotropy, which can hold a collinear order against a small gain.", "The Curie–Weiss temperature is much rougher than an ordering temperature, and can have the wrong sign where couplings compete.", "A coupling's neighbours are the number of such pairs that an atom of its first site has, on average.", "With the same couplings, quantum spins S would have mean-field and Curie–Weiss temperatures (S + 1)/S times as large as these classical ones.", "The remaining notes are on the crystal's structure and ground state.", "In our tests on oxides, the gap in r²SCAN with a U missed measured ones by 0.5 eV on average, and was about as often too wide as too narrow.", "r²SCAN+U can choose the wrong magnetic order, or give one to a crystal that really has none."], "caution": "Some of these results are doubtful; see the notes after them.", "values": {"neel_temperature_K": null, "mean_field_temperature_K": null, "curie_weiss_temperature_K": -256, "model_keeps_the_order": false, "magnon_bandwidth_meV": null, "mean_spins_with_what_they_induce_μB": {"Cr": 2.94}, "chief_couplings": [{"pair": "Cr–Cr", "distance_Å": 2.9, "neighbours": 2.67, "spins": "opposed", "J_meV": -17.6}, {"pair": "Cr–Cr", "distance_Å": 2.9, "neighbours": 1.33, "spins": "parallel", "J_meV": -8.6}, {"pair": "Cr–Cr", "distance_Å": 5.02, "neighbours": 4, "spins": "33% opposed", "J_meV": -1.1}, {"pair": "Cr–Cr", "distance_Å": 5.8, "neighbours": 2, "spins": "67% opposed", "J_meV": -0.9}, {"pair": "Cr–Cr", "distance_Å": 5.8, "neighbours": 4, "spins": "67% opposed", "J_meV": -0.3}, {"pair": "Cr–Cr", "distance_Å": 5.88, "neighbours": 4, "spins": "67% opposed", "J_meV": -0.09}, {"pair": "Cr–Cr", "distance_Å": 5.88, "neighbours": 2, "spins": "67% opposed", "J_meV": -0.03}]}, "structure": {"cell": {"a": 5.802, "c": 14.484}, "sites": [["Li", "9d", 0.5, 0, 0.5], ["Cr", "9e", 0.5, 0, 0], ["Ge", "3a", 0, 0, 0], ["O", "6c", 0, 0, 0.2587], ["O", "18h", 0.1581, 0.8419, 0.0714]], "relaxed_in": "r²SCAN+U (U = 1 eV on Cr)", "starting_structure": "a calculated one from the Alexandria database"}, "ground_state": {"method": "r²SCAN+U", "program": "dft", "energy_above_hull_meV_per_atom": 22, "magnetic_order": "antiferromagnetic", "kind_of_order_is_decided_in_this_method": false}, "notes_on_the_results": {"notes": ["In this calculation it is an insulator.", "All of one atom's couplings add up to: Cr +35.1 meV. In such a sum each counts as positive where it favours this order. The model fades them out between 7 and 14 Å, and each sum is of the faded ones, though the chief couplings are given whole. Pairs that the crystal's symmetry relates have different couplings in this order, which no Heisenberg model on a rigid lattice would give. One cause may be that the order strains the cell, so that the pairs' lengths differ from those listed by up to 0.04 Å. The couplings are therefore averaged, and then add up to: Cr +19.0 meV. In the model, parallel spins lie 43 meV per spin above this order, with the structure held.", "Cooled in UppASD, the model ends in a spiral or canted state, 5.0 meV per spin below this order. That gain is 34.7% of the cooled state's energy. In that state the Cr–Cr pairs at 2.90 Å that are parallel in this order have a mean cosine of −0.50, and the Cr–Cr pairs at 2.90 Å that are opposed in this order have a mean cosine of −0.50. That is for the averaged couplings. With those that were calculated, a small turn lowers this order's energy.", "In a classical Monte Carlo (UppASD) the cooled state orders at 10.0 K, against 113 K in mean field. Since that state isn't the collinear order that was calculated, neither of its temperatures is given as a value. Couplings from small turns may not hold so far from the calculated order, so they suggest only that turning some spins would lower it. In one direction its order has next to no stiffness, since its layers or chains are hardly coupled or since couplings cancel, and a lone layer or chain of such spins never quite orders. So the Monte Carlo's figure is only an estimate: the temperature at which the order spreads across the finite sample that was simulated, or across one of its layers. Whether and where the real crystal orders would depend on its anisotropy and on quantum fluctuations, which are left out.", "The response is on a k-mesh of 64 points, with a smearing of 0.05 eV.", "For Cr, Mn, Fe and Ni, r²SCAN's couplings are usually too strong (judging by Alaei et al., arXiv:2504.15764). Classical spins order too low, which partly hides that in the temperature.", "The remaining notes are on the crystal's structure and ground state.", "The magnetic order is undecided, since the lowest states are too close to rank with confidence.", "In rougher runs, whose k-points may differ, another magnetic order lies only 0.8 meV per Cr above the one that is given, and has a gap in r²SCAN+U that is about 0.3 eV narrower.", "A non-collinear magnetic order, of which none was calculated, is likely to be lower.", "In its magnetic order, a distortion shifts atoms by up to 0.02 Å, which is averaged out in the structure that is given."]}, "run_times": {"this_property": ["r²SCAN single point (30 atoms, 60 k-points, spin-polarised, light settings): 14 s on 16 vCPUs (Intel Xeon).", "r²SCAN single point with exchange couplings (30 atoms, 64 k-points, spin-polarised): 21 min on 16 vCPUs (Intel Xeon).", "UppASD, classical Heisenberg Monte Carlo temperature scan with the model's ground state (6 spins and 714 couplings per cell, supercells of some thousands of spins): 3.3 min on 2 vCPUs (AMD EPYC).", "Together these used 5.9 vCPU-hours."]}}